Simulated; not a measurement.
{"series": "The resistance of the (115)[1-10] symmetric tilt boundary in C11b conductors", "what_changes": "the conductor, and with it any crystal structure and the boundary's lowest form, such as which element lies on its plane", "about": "These values are gathered from the members' own records, and the series may have further members that aren't given here. A pair of members is compared in the methods that have both. The methods disagree on it if two put it in opposite orders, each by more than any stated margin, and it's otherwise too close to tell if one is within that margin. Signs are counted likewise. A percentage is null where the mean size is within the margin. Agreement between methods doesn't show that they're right.", "quantities": [{"quantity": "the specific resistance at 300 K, in fΩ m²", "methods_and_checks": [{"for": ["MoSi2 (C11b)"], "about": "Landauer transmission from plane-wave DFT, in r²SCAN, PBEsol and LAK (the meta-GGA of Lebeda, Aschebrock and Kümmel), across one flat, ordered boundary that r²SCAN relaxed from potentials' proposals. The resistance leaves out the perfect crystals' ballistic one. We found no usable measurement of the resistance of a boundary or fault in such a compound. On elemental metals' clean boundaries this method missed its lab check, as in earlier studies, since real polycrystals resisted up to several times as much."}, {"for": ["WSi2 (C11b)"], "about": "Landauer transmission from plane-wave DFT, in r²SCAN, PBEsol, LAK (the meta-GGA of Lebeda, Aschebrock and Kümmel) and PBEsol+SOC (with spin–orbit coupling), across one flat, ordered boundary that r²SCAN relaxed from potentials' proposals. The resistance leaves out the perfect crystals' ballistic one. We found no usable measurement of the resistance of a boundary or fault in such a compound. On elemental metals' clean boundaries this method missed its lab check, as in earlier studies, since real polycrystals resisted up to several times as much."}], "members": [{"member": "MoSi2 (C11b)", "note": "In r²SCAN, PBEsol and LAK: a crystal has few channels. In the transmission's longer slab r²SCAN leaves a force of 0.21 eV/Å on a relaxed atom.", "r²SCAN": 9.37, "PBEsol": 8.61, "LAK": 10.5}, {"member": "WSi2 (C11b)", "note": "In r²SCAN, PBEsol, LAK and PBEsol+SOC: a crystal has few channels. In the transmission's longer slab r²SCAN leaves a force of 0.21 eV/Å on a relaxed atom.", "r²SCAN": 7.06, "PBEsol": 7.46, "LAK": 6.81, "PBEsol+SOC": 8.33}], "agreement": {"margin": 0.02, "all methods": {"on_each_member's_sign": {"agree": 2, "disagree": 0}, "on_each_pair's_order": {"agree": 1, "disagree": 0}}, "PBEsol against r²SCAN": {"on_each_member's_sign": {"agree": 2, "disagree": 0}, "on_each_pair's_order": {"agree": 1, "disagree": 0}, "mean_difference": -0.18, "mean_absolute_difference_as_percent_of_the_mean_size": 7.1, "mean_absolute_difference_in_changes_between_members_as_percent_of_their_mean_size": 50.2}, "LAK against r²SCAN": {"on_each_member's_sign": {"agree": 2, "disagree": 0}, "on_each_pair's_order": {"agree": 1, "disagree": 0}, "mean_difference": 0.44, "mean_absolute_difference_as_percent_of_the_mean_size": 8.4, "mean_absolute_difference_in_changes_between_members_as_percent_of_their_mean_size": 59.7}}}]}